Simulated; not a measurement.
{"formula": "Cd3ZnTe4", "space_group": "P-43m", "property": "point defect", "of": {"defect": "Nd on Cd's site"}, "method": {"name": "r²SCAN+rVV10 supercell at one k-point, searched from several starting structures in PBEsol, corrected for its size, and set against HSE06's band edges, with the energies of the states that are stable or nearly so from a larger supercell of 96 atoms, with the 4f electrons of Nd held in the core, as many as Nd³⁺ has", "program": "VASP 6.6.1, with our DFT code for the band edges and the permittivity, and pydefect 0.10.1 for the correction", "known_error": "This sort of defect wasn't checked systematically, but donors' levels deeper than 0.1 eV were 0.4 eV from measured ones on average, and anion vacancies' 0.6 eV; any level at which the 4f shell of Nd gains or loses an electron is missing, and so is any charge that needs one; formation energies were 0.5 eV off for Schottky and Frenkel pairs, nearly all in halides, and a like calculation of neutral oxygen vacancies was 0.8 eV off; those tests had no larger supercell."}, "notes": ["Charges from +1 to −3 were calculated, in a supercell of 48 atoms whose images lie 11.1 Å apart. There, at one mean-value k-point, away from Γ, VASP relaxed 21 defect structures with PBEsol, and then, with r²SCAN+rVV10, the best at each charge that the defect held. A relaxation stops, often at its first step in the second functional, once it is predicted to gain under 4 meV more in the first or 8 meV in the second, and that gain is counted. One that runs out of steps may have up to 50 meV left. The size correction (after Kumagai and Oba) uses a static permittivity of 10.5.", "Only the nearest neighbours are listed, so longer bonds may be left out.", "The remaining notes are on the crystal's structure and ground state.", "The gap in r²SCAN+rVV10 is typically 20 to 30% too narrow, by our tests.", "With spin–orbit coupling a gap in r²SCAN+rVV10 is usually too narrow, so it needn't be nearer the real one than the gap without."], "caution": "Some of these results are doubtful; see the notes after them.", "values": {"host_band_gap_eV": 1.71, "stable_charges": [1, 0], "transition_levels": [{"charges": "+1/0", "above_valence_band_eV": 1.7, "below_conduction_band_eV": 0.01, "kind": "shallow donor"}], "formation_energy_with_fermi_level_at_valence_band_top_eV": {"+1": 0.42, "0": 2.12, "-1": 4.35}, "formation_energy_with_fermi_level_in_mid_gap_eV": 1.28, "growth_for_these_energies": {"favours_the_defect": "most", "chemical_potentials_from_elements_at_0_K_eV": {"Nd": -2.81, "Cd": 0.0}, "in_equilibrium_with": ["the phases into which the crystal would decompose, in its place", "elemental Cd", "solid CdTe from the Materials Project", "solid Nd₂Te₃ from the Materials Project"]}}, "structure": {"cell": {"a": 6.406}, "sites": [["Cd", "3c", 0, 0.5, 0.5], ["Zn", "1a", 0, 0, 0], ["Te", "4e", 0.2393, 0.2393, 0.2393]], "relaxed_in": "r²SCAN+rVV10", "starting_structure": "an ordered model of a disordered alloy, made by putting other elements into a structure from the Materials Project or the Crystallography Open Database and relaxing it with the learned potential PET-OMat"}, "ground_state": {"method": "r²SCAN+rVV10", "program": "our DFT code", "energy_above_hull_meV_per_atom": 8, "magnetic_order": "none"}, "notes_on_the_results": {"notes": ["Aligned by the mean electrostatic potential, HSE06's valence-band top lies 0.23 eV below r²SCAN+rVV10's, and its conduction-band bottom 0.20 eV above r²SCAN+rVV10's, whose gap is 1.28 eV with the supercell's settings. These values leave out spin–orbit coupling, which narrows the ground state's gap by 0.26 eV. Unless it is said below, a deep level stays put while those edges move, so its depth changes by that edge's shift.", "With r²SCAN+rVV10, VASP also relaxed the states that are stable or nearly so in a larger supercell, of 96 atoms whose images lie 15.7 Å apart, and corrected them likewise. That changed their energies by −0.01 eV at +1. The results include those changes, while the structures and any other state's energy are the first cell's. Counting from the valence-band top, the first cell alone gave (+1/0) shallow, about 0.014 eV from the conduction-band bottom by a hydrogen-like model.", "The level (+1/0) is shallow: no deeper state of its electron was found by a search that began in PBEsol, and a hydrogen-like model with a calculated band mass of 0.11 free-electron masses binds it by roughly 0.014 eV. No negative state was found to be stable in the gap (though the crossing (+1/−1) lies only 0.25 eV inside the conduction band).", "At a charge of +1, it has 4 Te at 3.01 Å, where Cd had 4 Te at 2.82 Å.", "At a charge of −1 it or the atoms near it can rearrange, but the best such structure that was found misses being stable by 0.52 eV where it comes nearest: it has 4 Te at 3.03 to 3.14 Å and 2 Cd at 3.25 to 3.36 Å, where Cd had 4 Te at 2.82 Å, and lies 0.3 Å off the site, and 2 Cd atoms have moved 1.0 to 1.2 Å towards the defect's site.", "These energies put the crystal 8 meV per atom above its competing phases of other formulas, which is within the functional's error, so it is taken as level with them, which narrows the chemical potentials' range or fixes them.", "At a charge of −3 at least one starting structure didn't settle, or rearranged the whole cell, and is left out. The 4f electrons of Nd are held in the core, so any band edge, level or trapping that they would bring is left out.", "With the Fermi level at the valence-band top, the formation energy is 6.84 eV at a charge of −2 and 8.93 eV at −3. By these runs those charges are never stable, and in a larger cell the defect may not keep them."]}, "run_times": {"this_property": ["Our DFT code, r²SCAN single point, 2 runs (8 atoms): 6 s (32 k-points) and 8 s (128 k-points) on 4 vCPUs (AMD EPYC).", "Our DFT code, r²SCAN single point with band energies, 3 runs (8 atoms): from 8 s (32 k-points, bands at 19 k-points) to 10 s (5×5×5 k-mesh, bands at 4 k-points) on 4 vCPUs (AMD EPYC), summing to 26 s.", "Our DFT code, HSE06 single point with band energies (8 atoms, 54 k-points, bands at 1 k-point): 37 s on 16 vCPUs (AMD EPYC).", "Our DFT code, r²SCAN DFPT Γ-point phonons, permittivity and Born charges with their ground state (8 atoms, 5×5×5 k-mesh, 7×7×7 k-mesh for the density and further k-points of its own for the field's response): 77 s on 16 vCPUs (AMD EPYC).", "pydefect, finite-size charge corrections, 29 runs: 2 to 3 s each on 4 vCPUs, summing to 59 s.", "Its runs, timed or not, include those on the perfect crystal, and any on an element, but not those behind its hull of competing phases."]}}